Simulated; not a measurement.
{"formula": "Sr11Ge4N6", "space_group": "P4/nbm", "property": "electric field gradients and quadrupole couplings", "method": {"name": "r²SCAN", "program": "dft", "known_error": "In our tests on 74 crystals, 83 quadrupole couplings of various elements lay typically 10% from the measured ones, and within 25% four times in five, though small ones can be far off."}, "notes": ["The gradients are for atoms at rest. Vzz is the tensor's principal value of largest size. A coupling is the size of eQVzz/h, for the isotope's tabulated quadrupole moment Q (Stone, IAEA, INDC(NDS)-0833, 2021). A site's number counts its element's sites in the structure's order."], "caution": "Some of these results are doubtful; see the notes after them.", "values": {"sites": {"Sr1": {"Vzz_1e21_V_per_m2": -12.1, "asymmetry": 0.0, "isotope": "87Sr", "quadrupole_coupling_size_MHz": 89.2, "highest_NQR_line_MHz": 14.9}, "Sr2": {"Vzz_1e21_V_per_m2": -3.32, "asymmetry": 0.0, "isotope": "87Sr", "quadrupole_coupling_size_MHz": 24.5, "highest_NQR_line_MHz": 4.08}, "Sr3": {"Vzz_1e21_V_per_m2": -16.3, "asymmetry": 0.17, "isotope": "87Sr", "quadrupole_coupling_size_MHz": 120, "highest_NQR_line_MHz": 19.9}, "Sr4": {"Vzz_1e21_V_per_m2": 3.28, "asymmetry": 0.82, "isotope": "87Sr", "quadrupole_coupling_size_MHz": 24.2, "highest_NQR_line_MHz": 3.8}, "Ge1": {"Vzz_1e21_V_per_m2": 1.55, "asymmetry": 0.0, "isotope": "73Ge", "quadrupole_coupling_size_MHz": 7.36, "highest_NQR_line_MHz": 1.23}, "Ge2": {"Vzz_1e21_V_per_m2": -1.44, "asymmetry": 0.0, "isotope": "73Ge", "quadrupole_coupling_size_MHz": 6.85, "highest_NQR_line_MHz": 1.14}, "Ge3": {"Vzz_1e21_V_per_m2": 24.0, "asymmetry": 0.4, "isotope": "73Ge", "quadrupole_coupling_size_MHz": 114, "highest_NQR_line_MHz": 18.7}, "N1": {"Vzz_1e21_V_per_m2": -0.55, "asymmetry": 0.0, "Vzz_axis": "along c (towards a neighbouring Sr)", "isotope": "14N", "quadrupole_coupling_size_MHz": 0.27, "highest_NQR_line_MHz": 0.202}, "N2": {"Vzz_1e21_V_per_m2": -2.54, "asymmetry": 0.66, "Vzz_axis": "at 77° to its shortest bond (to Ge)", "isotope": "14N", "quadrupole_coupling_size_MHz": 1.26, "highest_NQR_line_MHz": 1.15}}}, "structure": {"origin_choice": 2, "cell": {"a": 7.275, "c": 18.759}, "sites": [["Sr", "2a", 0.25, 0.25, 0], ["Sr", "4g", 0.25, 0.25, 0.2736], ["Sr", "8m", 0.0304, 0.9696, 0.1295], ["Sr", "8m", 0.0781, 0.9219, 0.5995], ["Ge", "2b", 0.25, 0.25, 0.5], ["Ge", "2c", 0.75, 0.25, 0], ["Ge", "4h", 0.75, 0.25, 0.2584], ["N", "4g", 0.25, 0.25, 0.144], ["N", "8m", 0.106, 0.894, 0.3166]], "relaxed_in": "r²SCAN", "starting_structure": "a measured one from the Crystallography Open Database"}, "ground_state": {"method": "r²SCAN", "program": "dft", "energy_above_hull_meV_per_atom": 8, "magnetic_order": "none"}, "notes_on_the_results": {"notes": ["By Löwdin's projections, N1's p orbital along the axis of Vzz holds 1.42 electrons, and the two across it 1.40 each on average; N2's p orbital along the axis of Vzz holds 1.50 electrons, and the two across it 1.36 each on average. These counts move charge from anions to cations, so they compare only between sites with like neighbours, and to about 0.03 electron. In our tests an imbalance of under 0.2 electron followed the gradient poorly.", "Where the asymmetry is near 1, Vzz's sign and axis say little.", "The remaining notes are on the crystal's structure and ground state.", "In r²SCAN, a gap as narrow as this crystal's is often half the real one, or less."]}, "run_times": {"this_property": ["r²SCAN single point with electric field gradients (42 atoms, 36 k-points): 19 s on 16 vCPUs (AMD EPYC).", "r²SCAN single point (42 atoms, 36 k-points): 31 s on 16 vCPUs (AMD EPYC).", "Together these used 13 vCPU-minutes."]}}